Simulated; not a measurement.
{"formula": "Y2InC", "space_group": "P6_3/mmc", "property": "plasma frequency and Fermi velocity", "method": {"name": "r²SCAN", "program": "The DFT code and BoltzTraP2 26.3.1", "known_error": "In our tests on 28 metals, its plasma frequencies missed the measured ones by 13% in the median and were mostly too high, most of all in the magnets Fe and FeSn, at 1.7 and 2.6 times the measured."}, "notes": ["BoltzTraP2 interpolated the bands from 1638 irreducible k-points. The sums over the Fermi surface are at 300 K, without spin–orbit coupling. The plasma frequency is Drude's, unscreened. All electrons are taken to have one mean free path λ, which isn't calculated. Correlations that make electrons heavier are left out."], "values": {"plasma_frequency_eV": 3.29, "rms_fermi_velocity_1e5_m_per_s": 3.78, "resistivity_times_mean_free_path_1e-16_ohm_m2": 28.9, "lowest_plasma_frequency_eV": 0.65, "highest_plasma_frequency_eV": 4.01, "resistivity_times_mean_free_path_along_best_axis_1e-16_ohm_m2": 20.8, "resistivity_times_mean_free_path_along_worst_axis_1e-16_ohm_m2": 135}, "structure": {"cell": {"a": 3.613, "c": 16.254}, "sites": [["Y", "4f", "1/3", "2/3", 0.5832], ["In", "2c", "1/3", "2/3", 0.25], ["C", "2a", 0, 0, 0]], "relaxed_in": "r²SCAN", "starting_structure": "a calculated one from the Alexandria database"}, "ground_state": {"method": "r²SCAN", "program": "dft", "energy_above_hull_meV_per_atom": 91, "magnetic_order": "none"}, "notes_on_the_results": {"notes": ["The plasma frequency is 4.01 eV in the ab plane and 0.65 along c, with a root mean square of 3.29. On their own k-mesh, these sums have 0.67 states per eV and atom at the Fermi level.", "The resistivity times λ is 20.8 × 10⁻¹⁶ Ω m² in the ab plane and 135 along c, with a harmonic mean of 28.9."]}, "run_times": {"this_property": ["r²SCAN single point with band energies, 2 runs (8 atoms, 363 k-points): 21 s (bands at 42 k-points) and 30 s (bands at 111 k-points) on 4 vCPUs (Intel Xeon).", "r²SCAN single point with band energies, 8 runs (8 atoms, 363 k-points): from 4 s (bands at 260 k-points) to 22 s (bands at 819 k-points) on 16 vCPUs, summing to 97 s.", "BoltzTraP2, band interpolation and Boltzmann transport, 5 runs (8 atoms, 6 bands): from 6 s (111 irreducible k-points) to 30 s (1,638 irreducible k-points) on 4 vCPUs (AMD EPYC), summing to 61 s.", "Together these used 33 vCPU-minutes."]}}